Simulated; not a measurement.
{"material": "amorphous Ge₅₆Ti₄₄ oxide", "nominal_atomic_percent": {"Ge": 18.67, "O": 66.67, "Ti": 14.67}, "how_its_cells_were_made": "The learned potential PET-MAD-S 1.6 cooled 6 melts of about 102 atoms (starting temperature 3200 to 3900 K) at 70 to 86 K/ps, with its pressure corrected to DFT's, to 45% of their starting temperature, and then to 300 K in a few ps. VASP, in r²SCAN+rVV10 without spin, then relaxed each glass's atoms and volume at 0 K. Springs kept the hot anions from pairing. So fast a quench leaves more disorder than a real glass has, and the composition may really crystallise or unmix.", "cell": "Number 3 of 6. One cell's values scatter about the glass's.", "atoms_in_the_cell": {"Ge": 19, "O": 68, "Ti": 15}, "structure": {"method": "A learned potential's quench, last relaxed in r²SCAN+rVV10 by our DFT code.", "cubic_cell_side_angstrom": 11.245, "positions_angstrom": {"Ge": [[4.41, 0.5, 9.07], [9.97, 4.97, 10.71], [7.05, 1.42, 1.74], [10.03, 6.56, 6.92], [11.24, 7.45, 9.55], [0.69, 4.11, 6.79], [9.08, 9.1, 5.32], [7.27, 5.23, 7.36], [0.3, 7.6, 1.39], [4.83, 1.07, 5.83], [9.43, 5.82, 2.39], [9.33, 10.9, 7.84], [7.44, 0.42, 10.13], [6.35, 8.14, 5.89], [4.56, 7.78, 10.65], [4.05, 8.86, 7.68], [10.03, 3.41, 4.3], [6.93, 5.7, 10.53], [1.23, 10.47, 1.41]], "O": [[1.6, 1.28, 5.33], [10.09, 7.42, 2.35], [6.85, 2.89, 2.73], [6.38, 4.51, 0.43], [0.37, 3.59, 5.11], [5.63, 9.31, 6.99], [7.48, 8.76, 4.71], [1.96, 9.72, 4.2], [4.48, 9.38, 0.07], [1.5, 8.77, 1.78], [5.94, 4.67, 4.22], [8.59, 9.64, 6.93], [6.35, 3.87, 6.69], [9.77, 3.5, 9.86], [2.89, 11.03, 1.84], [8.34, 0.45, 2.37], [4.58, 1.43, 7.58], [0.39, 5.8, 6.96], [8.27, 0.8, 8.62], [1.38, 8.36, 9.05], [6.47, 1.31, 5.32], [10.24, 2.06, 3.3], [1.11, 10.39, 7.1], [3.78, 4.03, 8.94], [11.24, 2.84, 7.71], [0.75, 0.35, 2.75], [5.9, 11.04, 9.58], [9.96, 7.54, 8.36], [9.89, 5.09, 3.89], [7.69, 5.94, 2.38], [8.64, 6.09, 10.55], [2.99, 1.94, 3.33], [3.08, 8.44, 6.35], [7.3, 1.75, 0.01], [5.64, 0.44, 1.83], [10.32, 1.02, 10.69], [3.3, 4.12, 0.76], [4.8, 5.83, 2.38], [6.57, 5.07, 8.95], [10.01, 4.68, 1.19], [3.93, 11.1, 5.06], [4.26, 7.66, 8.92], [6.2, 7.23, 10.88], [2.36, 3.61, 6.66], [10.5, 10.3, 1.49], [9.95, 7.58, 5.52], [5.11, 7.46, 4.88], [1.12, 0.93, 8.76], [1.18, 6.1, 1.54], [4.19, 5.43, 6.26], [9.01, 5.12, 7.12], [3.73, 1.51, 10.29], [1.28, 3.13, 10.41], [8.33, 10.32, 10.81], [9.9, 10.27, 4.36], [10.77, 8.2, 11.09], [3.4, 6.8, 0.24], [1.09, 10.55, 10.88], [10.17, 0.66, 6.68], [3.4, 10.32, 8.62], [10.49, 10.16, 9.0], [0.16, 5.77, 10.04], [7.1, 6.88, 6.83], [8.52, 3.16, 5.15], [4.31, 2.76, 5.44], [2.95, 7.02, 3.71], [4.53, 9.25, 3.1], [2.93, 4.59, 3.76]], "Ti": [[6.76, 3.09, 4.9], [11.16, 2.31, 9.63], [4.22, 3.93, 7.14], [10.02, 0.22, 2.99], [1.3, 10.22, 8.92], [3.1, 3.25, 10.43], [2.52, 3.05, 4.58], [10.14, 10.5, 10.93], [6.32, 4.79, 2.26], [2.99, 5.71, 1.62], [2.32, 0.23, 3.92], [3.36, 8.61, 4.46], [4.53, 10.26, 1.67], [0.69, 0.89, 6.91], [4.31, 5.81, 4.35]]}}, "density": {"method": "The volume that VASP's r²SCAN+rVV10 gave after the learned potential's quench.", "known_error": "It was 4% from the measured density (root mean square) in 45 oxide glasses and dense films.", "g_per_cm3": 3.72}, "thermal_conductivity": {"method": "Calculated by the harmonic theory of Allen and Feldman, in r²SCAN+rVV10 without spin, by our plane-wave PAW DFT code. That relaxed the cell's atoms again at its volume, to 0.003 eV/Å, and found its force constants by perturbation theory, at 500 eV and Γ. They were interpolated to 4×4×4 wavevectors, with the long-ranged forces of the Born charges. A mode's diffusivity sums its couplings to the others by the heat flux, and we gave that sum's delta function a Gaussian's standard deviation of 1.1 meV, which is four spacings of the lower half of the modes. The modes have Bose–Einstein statistics, and the structure is frozen at every temperature. Anharmonicity, the long free paths of sound waves, any electrons' heat and a film's interfaces are left out.", "known_error": "It usually reads low, and it failed its check on films. For about 55 bulk oxide glasses at room temperature, it gave a median 0.8 of the measured value, and 0.65 to 1.1 for eight in ten. About a quarter of those were measured as diffusivities, which we multiplied by our own heat capacities. For 19 oxide and nitride films the median was 0.8 too, but that range was 0.5 to 1.6, and it predicted the changes between one laboratory's films no better than assuming none. In–Zn and In–Ga–Zn oxides read 0.45 to 0.75, and no oxide of Hf or Zr could be checked. Other temperatures are nearly unchecked, and the cold values can be much lower still, as Si₃N₄'s was at 100 K.", "cautions": ["Some of these results are doubtful; see the notes after them."], "at_300_k_w_per_m_k": 0.749, "along_x_y_and_z_at_300_k_w_per_m_k": [0.704, 0.743, 0.799], "by_temperature_w_per_m_k": {"100 K": 0.412, "150 K": 0.545, "200 K": 0.635, "250 K": 0.7, "300 K": 0.749, "400 K": 0.813, "500 K": 0.851, "600 K": 0.874}, "notes_on_the_results": {"cautions": ["In this cell, some interpolated modes away from Γ are imaginary, and are left out.", "In this cell, halving or doubling the Gaussian changes the value at 100 K by 11%."]}}, "dielectric_response": {"method": "Perturbation theory in r²SCAN+rVV10 by our DFT code, on a shifted 2×2×2 mesh, with the ions' part from the harmonic modes at Γ. One soft mode can dominate that part in a cell.", "known_error": "These weren't themselves checked against measurements. In 356 oxide cells both constants were a median 2% above those of a method in VASP, whose static constant erred by about 25% against measured oxides. That one was 1.6 to 1.8 times too high for five of nine films with much La or Zr, and only 0.4 to 0.6 of the four highest measured constants, those of Nb₂O₅, SrTa₂O₆, LaLuO₃ and a bismuth borate.", "electronic_dielectric_constant": 3.56, "static_dielectric_constant": 11.0, "mean_born_charges_e": {"Ge": 3.62, "O": -2.05, "Ti": 4.69}}, "run_times": ["r²SCAN+rVV10 relaxation, perturbation theory with a field and Allen–Feldman sums in our DFT code (102 atoms): 719 s on 16 vCPUs (AMD EPYC)."]}